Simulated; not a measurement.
{"formula": "BaIn4I6", "space_group": "Cm", "property": "orbital make-up of the electronic states", "method": {"name": "r²SCAN+rVV10, with Löwdin's projections of the states", "program": "our DFT code", "known_error": "In our tests on 61 crystals, our DFT code and VASP agreed within 0.05 eV on a centre and 1 point on a share nine times in ten, but another choice of orbitals often changes a share by 10 to 60% of itself, and typically moves a centre by 0.1 eV, or by 0.3 for an early metal's d and 0.7 for a metal's p."}, "notes": ["Our DFT code projects the states on free atoms' orbitals, made orthogonal by Löwdin's method, and our own script averages over energy, so counts and shares are approximate.", "A shell's centre is the mean energy of the middle 80% of its filled states, over all its element's atoms, and its marks are the means around their 10% and 90% points. Its count includes its share of the bonds, so a formally empty shell has one too.", "Energies are from the valence-band top, and states are counted down to −17 eV. A shell may have gaps between its marks, so its centre is a mean and needn't be a level. Weight in a distant band can pull a mark far out, and the centre too.", "The shares of the highest filled and the lowest empty state are means over any states that are degenerate with them. Those within 0.3 eV can differ, since a flatter band nearby can outweigh that state.", "The rest of the states lies in shells that aren't named, such as most elements' outer s, or in no orbital, as between the atoms. Most metals' empty p shells aren't projected on, so their neighbours' counts and shares take in part of that weight.", "The empty d shell of Ba is projected on for the shares, and not for the counts.", "The d shell of Ba is wide enough to take in part of the neighbours' states, so its weight in the filled states can be too high.", "These states are calculated without spin–orbit coupling, which would split Ba 5p, I 5p and In 5p.", "The remaining notes are on the crystal's structure and ground state.", "The gap of a halide in r²SCAN+rVV10 is typically 25 to 35% too narrow, by our tests."], "values": {"filled_shells": {"Ba 5p": {"electrons_per_atom": 6.0, "centre_eV": -13.62, "lower_mark_eV": -13.8, "upper_mark_eV": -12.5}, "In 5s": {"electrons_per_atom": 1.9, "centre_eV": -3.3, "lower_mark_eV": -5.3, "upper_mark_eV": -0.6}, "In 5p": {"electrons_per_atom": 1.1, "centre_eV": null, "lower_mark_eV": null, "upper_mark_eV": -1.4}, "I 5p": {"electrons_per_atom": 5.4, "centre_eV": -2.49, "lower_mark_eV": -4.2, "upper_mark_eV": -1.2}}, "shares_within_0.3_eV_of_the_valence_band_top_percent": {"I 5p": 47, "In 5s": 46, "In 5p": 5, "Ba 5d": 1, "the rest": 2}, "shares_within_0.3_eV_of_the_conduction_band_bottom_percent": {"In 5p": 76, "I 5p": 6, "Ba 5d": 3, "In 5s": 3, "the rest": 12}, "shares_of_the_highest_filled_state_percent": {"I 5p": 51, "In 5s": 41, "In 5p": 7, "the rest": 1}, "shares_of_the_lowest_empty_state_percent": {"In 5p": 76, "I 5p": 7, "In 5s": 3, "the rest": 13}}, "structure": {"cell": {"a": 10.767, "b": 8.601, "c": 10.518, "beta": 109.89}, "sites": [["Ba", "2a", 0, 0, 0], ["In", "2a", 0.2124, 0, 0.7468], ["In", "2a", 0.649, 0, 0.7317], ["In", "4b", 0.3358, 0.2957, 0.3685], ["I", "2a", 0.1277, 0, 0.3563], ["I", "2a", 0.5444, 0, 0.4116], ["I", "4b", 0.2728, 0.2408, 0.0444], ["I", "4b", 0.4185, 0.2533, 0.7119]], "relaxed_in": "r²SCAN+rVV10", "starting_structure": "a calculated one from the Alexandria database"}, "ground_state": {"method": "r²SCAN+rVV10", "program": "our DFT code", "energy_above_hull_meV_per_atom": 68, "magnetic_order": "none"}, "notes_on_the_results": {"notes": ["Part of In 5p lies far down, among the s bands, which pull its lower mark down to −12.7 eV, and can pull its centre too, which comes out at −4.07 eV, so neither is given as a value.", "The highest energy at which Ba 5p holds most of the states is −13.57 eV, and the next band begins 0.45 eV above that."]}, "run_times": {"this_property": ["Our DFT code, r²SCAN+rVV10 single point with density of states, 2 runs (11 atoms, 48 k-points, 486-point k-mesh for the density of states): 42 to 84 s each on 16 vCPUs.", "Of these, the runs added for the analysis of the shells (methods run: r²SCAN+rVV10) used 22 vCPU-minutes.", "Of these, the runs added for the analysis of the band edges (methods run: r²SCAN+rVV10) used 11 vCPU-minutes.", "A calculation may also rest on runs that weren't added for it."]}}